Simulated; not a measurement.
{"formula": "ScInO3", "space_group": "R-3", "property": "vacancy", "of": {"defect": "O vacancy", "charge": 0}, "method": {"name": "r²SCAN supercell, relaxed in a fixed cell", "program": "dft", "known_error": "In 25 pure metals the vacancy's energy was 0.3 eV from the measured one on average and up to 1.1 eV off, and O's in twelve oxides 0.8 eV and up to 1.9; no alloy or metallic compound was checked, and of magnetic compounds only two oxides, whose O vacancies were 0.3 and 0.9 eV too high."}, "notes": ["It is in a supercell of 80 atoms that repeats every 10.8 Å.", "In the compound the chemical potential of O is at most its element's, and wherever it is lower, the vacancy costs less by as much.", "Only the neutral defect was calculated, though in a crystal with a gap a charged one may cost less.", "The remaining notes are on the crystal's structure and ground state.", "The gap in r²SCAN is typically 20 to 30% too narrow, by our tests."], "structure": {"cell": {"a": 5.418, "c": 14.408}, "sites": [["Sc", "6c", 0, 0, 0.1455], ["In", "6c", 0, 0, 0.3579], ["O", "18f", 0.0082, 0.3029, 0.7519]], "relaxed_in": "r²SCAN", "starting_structure": "a calculated one from the Open Quantum Materials Database"}, "values": {"formation_energy_with_its_atom_put_in_its_element_eV": 4.98, "the_same_with_no_atom_moved_eV": 5.64, "element_as": "O₂ molecules", "change_of_net_moment_muB": 0.0}, "ground_state": {"method": "r²SCAN", "program": "dft", "energy_above_hull_meV_per_atom": 37, "magnetic_order": "none"}, "notes_on_the_results": {"notes": ["Relaxing moves the nearest atoms: 2 Sc by 0.13 Å outwards on average; 2 In by between 0.45 Å inwards and 0.03 Å outwards.", "The crystal's gap in r²SCAN is 3.90 eV, and the vacancy leaves 2.0 electrons in it, about 1.6 eV above the valence band.", "A learned potential (PET-OMat) gave DFT its first guess, and found no other low minimum by pushing the atoms around this vacancy. From the undistorted crystal, DFT reached the same energy."]}, "run_times": {"this_property": ["The learned potential PET-OMat, relaxations of a supercell with a vacancy (79 atoms, 1 defect position): 35 s on 16 vCPUs (AMD EPYC).", "r²SCAN relaxation in a fixed cell, 3 runs (9 k-points): from 20 s (79 atoms, 6 steps) to 38 s (80 atoms, 5 steps) on 16 vCPUs, summing to 83 s.", "r²SCAN single point, 6 runs (79 atoms): from 11 s (9 k-points) to 59 s (9 k-points, spin-polarised) on 16 vCPUs, summing to 4.0 min.", "r²SCAN single point, 2 runs (10 atoms): 5 s (72 k-points) and 7 s (128 k-points) on 4 vCPUs (Intel Xeon).", "Together these used 97 vCPU-minutes.", "Its runs, timed or not, include those on the perfect crystal, but not any shared ones behind its element's energy."]}}